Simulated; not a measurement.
{"formula": "Ni4ZnSb", "space_group": "C2/m", "property": "plasma frequency and Fermi velocity", "method": {"name": "r²SCAN", "program": "The DFT code and BoltzTraP2 26.3.1", "known_error": "In our tests on 28 metals, its plasma frequencies missed the measured ones by 13% in the median and were mostly too high, most of all in the magnets Fe and FeSn, at 1.7 and 2.6 times the measured."}, "notes": ["BoltzTraP2 interpolated the bands from 2055 irreducible k-points. The sums over the Fermi surface are at 300 K, without spin–orbit coupling. The plasma frequency is Drude's, unscreened. All electrons are taken to have one mean free path λ, which isn't calculated. Correlations that make electrons heavier are left out."], "structure": {"cell": {"a": 4.409, "b": 7.856, "c": 4.399, "beta": 102.99}, "sites": [["Ni", "4g", 0, 0.33, 0], ["Ni", "4h", 0, 0.1658, 0.5], ["Zn", "2a", 0, 0, 0], ["Sb", "2d", 0, 0.5, 0.5]], "relaxed_in": "r²SCAN", "starting_structure": "a calculated one from the Alexandria database"}, "values": {"plasma_frequency_eV": 5.07, "rms_fermi_velocity_1e5_m_per_s": 4.42, "resistivity_times_mean_free_path_1e-16_ohm_m2": 9.06, "lowest_plasma_frequency_eV": 4.3, "highest_plasma_frequency_eV": 5.46, "resistivity_times_mean_free_path_along_best_axis_1e-16_ohm_m2": 8.21, "resistivity_times_mean_free_path_along_worst_axis_1e-16_ohm_m2": 11.4}, "ground_state": {"method": "r²SCAN", "program": "dft", "energy_above_hull_meV_per_atom": 112, "magnetic_order": "none"}, "notes_on_the_results": {"notes": ["The plasma frequency is 5.46 eV along b, 5.38 at 7° from [10−1] and 4.30 at 6° from [101], with a root mean square of 5.07. On their own k-mesh, these sums have 0.62 states per eV and atom at the Fermi level.", "The resistivity times λ is 11.4 × 10⁻¹⁶ Ω m² at 2° from [101] and 8.21 across that direction, with a harmonic mean of 9.06."]}, "run_times": {"this_property": ["r²SCAN single point with band energies, 3 runs (6 atoms, 600 k-points): from 27 s (bands at 286 k-points) to 34 s (bands at 320 k-points) on 4 vCPUs (Intel Xeon), summing to 92 s.", "r²SCAN single point with band energies, 3 runs (6 atoms, 600 k-points): from 16 s (bands at 1,028 k-points) to 18 s (bands at 788 k-points) on 16 vCPUs (Intel Xeon), summing to 50 s.", "BoltzTraP2, band interpolation and Boltzmann transport, 3 runs (6 atoms, 6 bands): from 7 s (286 irreducible k-points) to 26 s (2,055 irreducible k-points) on 4 vCPUs (AMD EPYC), summing to 42 s.", "Together these used 22 vCPU-minutes."]}}